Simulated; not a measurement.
{"formula": "PbCuAsS3", "space_group": "Pmn2_1", "property": "relaxed structure and ground state", "method": {"name": "PBEsol", "program": "VASP 6.6.1", "in_general": "The crystal is relaxed with density functional theory in VASP, a plane-wave PAW code, using PBEsol, a GGA functional, with spin. DFT starts from a learned potential's guess (PET-MAD or PET-OMat) where that lies near the starting structure, and from the starting structure too where the guess goes far. A few collinear magnetic orders are tried wherever a moment survives, and the relaxation keeps the starting symmetry unless such an order lowers it. All this is at 0 K, for perfectly ordered crystals, without zero-point energy, spin–orbit coupling, a Hubbard U or long-range dispersion forces. VASP gives the energies, forces and stresses, and our own optimiser moves the atoms and the cell, with the stress corrected for the finite cutoff.", "caveats": ["Spin–orbit coupling, which is left out, may narrow or close this gap. In our tests on 186 insulators with lead, pooled over methods from PBE and r²SCAN to hybrids and G₀W₀, it took 0.3 eV off the gap in the median, and up to 1.4."]}, "values": {"volume_Å3_per_atom": 21.91, "density_g_per_cm3": 5.58, "formation_energy_eV_per_atom": -0.323, "band_gap_eV": 0.73, "least_direct_gap_eV": 0.73, "magnetic_order": "none"}, "structure": {"cell": {"a": 7.584, "b": 7.969, "c": 8.699}, "sites": [["Pb", "2a", 0, 0.0596, 0], ["Pb", "2a", 0, 0.4193, 0.3049], ["Cu", "4b", 0.2406, 0.2217, 0.7372], ["As", "2a", 0, 0.0029, 0.469], ["As", "2a", 0, 0.5653, 0.8838], ["S", "2a", 0, 0.2539, 0.5917], ["S", "2a", 0, 0.7211, 0.1072], ["S", "4b", 0.2256, 0.0587, 0.3018], ["S", "4b", 0.2298, 0.3925, 0.9495]], "relaxed_in": "PBEsol", "starting_structure": "a measured one from the Crystallography Open Database", "before_relaxation": {"space_group": "Pmn2_1", "cell": {"a": 7.634, "b": 8.076, "c": 8.737}, "sites": [["Pb", "2a", 0, 0.0537, 0], ["Pb", "2a", 0, 0.421, 0.3134], ["Cu", "4b", 0.2411, 0.2257, 0.7348], ["As", "2a", 0, 0.0041, 0.4646], ["As", "2a", 0, 0.5632, 0.8809], ["S", "2a", 0, 0.2515, 0.5863], ["S", "2a", 0, 0.722, 0.0997], ["S", "4b", 0.2247, 0.0587, 0.3013], ["S", "4b", 0.2294, 0.3958, 0.9507]]}}, "measured": ["Measured at an unlisted temperature: a = 7.634 Å, b = 8.076 Å and c = 8.737 Å (Edenharter et al., Zeitschrift für Kristallographie 131, 397, 1970; COD 9008199). The relaxed volume is 2.4% smaller. In the measured cell, the relaxed fractional coordinates put every atom within 0.09 Å of its measured place."], "notes_on_the_results": {"notes": ["Relaxed PbCuAsS₃: space group Pmn2_1, 24 atoms in the primitive cell, 21.91 Å³ per atom, 5.58 g/cm³", "Neighbours: Pb1 has 7 S at 2.85 to 3.20 Å and 2 Cu at 3.20 Å. Pb2 has 6 S (4 at 2.82 to 2.96 and 2 at 3.34 Å) [2 more S at 3.56 Å]. Cu has 4 S at 2.24 to 2.32 Å and 1 Pb at 3.20 Å [CuS₄ tetrahedron, angles 102 to 113°]. As1 and As2 have 3 S at 2.27 to 2.31 Å [AsS₃ trigonal pyramid]. S1 has 2 Cu at 2.24 Å, 1 As at 2.27 Å and 1 Pb at 2.82 Å. S2 has 1 As at 2.31 Å, 2 Cu at 2.31 Å and 2 Pb at 2.85 and 2.96 Å. S3 has 1 As at 2.29 Å, 1 Cu at 2.32 Å (As–S–Cu 93°) and 3 Pb (1 at 2.86, 1 at 3.13 and 1 at 3.34 Å). S4 has 1 As at 2.29 Å, 1 Cu at 2.30 Å (As–S–Cu 101°) and 2 Pb at 2.83 and 3.20 Å. The shortest Pb–As distance is 3.61 Å, Cu–Cu 3.65 Å and Pb–Pb 3.91 Å.", "Formation energy: −0.323 eV per atom, from fcc Pb (space group Fm-3m), fcc Cu (space group Fm-3m), grey As (space group R-3m) and orthorhombic S₈ (space group Fddd).", "Magnetism: no moments survive from a start with parallel spins.", "Band gap (PBEsol): 0.73 eV, direct, at Γ. Spin–orbit coupling, which is left out, may narrow or close this gap. In our tests on 186 insulators with lead, pooled over methods from PBE and r²SCAN to hybrids and G₀W₀, it took 0.3 eV off the gap in the median, and up to 1.4."]}, "run_times": {"this_calculation": ["The learned potential PET-MAD, first guess at the structure, which DFT may not use (24 atoms): 19 s on 4 vCPUs (AMD EPYC).", "VASP, PBEsol single point, 3 runs (24 atoms): from 2.5 min (8 k-points, spin-polarised, light settings) to 3.4 min (64 k-points) on 32 vCPUs (AMD EPYC), summing to 8.5 min.", "The learned potential PET-OMat, finite-difference Hessian to precondition DFT's relaxation (24 atoms): 20 s on 4 vCPUs (Intel Xeon).", "VASP, PBEsol relaxation (24 atoms, 3×3×3 k-mesh, 5 steps): 6.9 min on 32 vCPUs (AMD EPYC).", "VASP, PBEsol single point with band energies (24 atoms, 54 k-points, bands at 74 k-points): 8.7 min on 32 vCPUs (AMD EPYC).", "Together these used 13 vCPU-hours."]}}